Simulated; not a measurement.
{"formula": "Eu2Pt3CuSi4", "space_group": "P-4m2", "property": "Bader charges", "method": {"name": "r²SCAN, with Bader's analysis of the density", "program": "our DFT code", "known_error": "In our tests on over 100 crystals, our DFT code's and VASP's mean charges of an element differed by 0.01 e in the median, and by about 0.3 e at most, in perchlorates, where our DFT code's match a calculation with all the electrons."}, "notes": ["Sites are numbered by element in the order of the structure's list, and are given only where an element's atoms differ by 0.05 e or more.", "A Bader charge is not an oxidation state: in a salt it's usually smaller, and in an alloy it also counts how the atoms share the space.", "Our own script averages the atoms' charges, and gives any maximum of the density on a bond between two like atoms of a non-metal or metalloid to those atoms.", "Electrons between the atoms, as in an electride, count as an atom's unless the density has a maximum there.", "The values leave out spin–orbit coupling.", "The remaining notes are on the crystal's structure and ground state.", "r²SCAN puts Eu's filled 4f levels too high, which narrows the gap of a compound of divalent Eu or closes it, and its volume can be 5% too small. It also binds trivalent Eu too weakly, by about 0.6 eV for each Eu atom beyond its usual error, in our test against measurement.", "r²SCAN can choose the wrong magnetic order in a metal."], "caution": "The crystal's structure or ground state is in some doubt; see the notes after the results.", "values": {"mean_charges_e": {"Eu": 1.44, "Pt": -1.82, "Cu": -0.13, "Si": 0.68}, "charges_of_unlike_sites_e": {"Pt1": -1.47, "Pt2": -2.0, "Si1": 1.0, "Si2": 0.97, "Si3": 0.38}, "mean_basin_volumes_Å3": {"Eu": 17.7, "Pt": 24.3, "Cu": 14.3, "Si": 13.2}}, "structure": {"cell": {"a": 4.223, "c": 9.845}, "sites": [["Eu", "2g", 0, 0.5, 0.2501], ["Pt", "1a", 0, 0, 0], ["Pt", "2g", 0, 0.5, 0.6234], ["Cu", "1b", 0.5, 0.5, 0], ["Si", "1c", 0.5, 0.5, 0.5], ["Si", "1d", 0, 0, 0.5], ["Si", "2g", 0, 0.5, 0.871]], "relaxed_in": "r²SCAN", "starting_structure": "a guess, made by putting other elements into another crystal's structure, and relaxing or resizing it with learned potentials"}, "ground_state": {"method": "r²SCAN", "program": "our DFT code", "energy_above_hull_meV_per_atom": 0, "magnetic_order": "antiferromagnetic"}, "notes_on_the_results": {"notes": ["The remaining notes are on the crystal's structure and ground state.", "Spin–orbit coupling takes the ground state's density of states at the Fermi level from 0.63 to 0.80 per eV per atom. So large a change may come from a sharp peak, and is then unreliable."]}, "run_times": {"this_property": ["Our DFT code, r²SCAN single point with Bader charges (20 atoms, 288 k-points, spin-polarised): 9.0 min on 16 vCPUs (Intel Xeon)."]}}